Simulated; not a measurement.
{"formula": "Ba2Sr3Au4", "space_group": "P2_1/c", "property": "electric field gradients and quadrupole couplings", "method": {"name": "r²SCAN", "program": "dft", "known_error": "These runs use's own PAW data, which differ from the ground state's."}, "notes": ["The gradients are for atoms at rest. Vzz is the tensor's principal value of largest size. A coupling is the size of eQVzz/h, for the isotope's tabulated quadrupole moment Q (Stone, IAEA, INDC(NDS)-0833, 2021). A site's number counts its element's sites in the structure's order.", "Spin–orbit coupling is left out, which can move the gradients at and beside Au. In our tests it moved some heavy elements' by next to nothing, and Bi's in Bi₂Se₃ by over half."], "caution": "Some of these results are doubtful; see the notes after them.", "values": {"sites": {"Ba": {"Vzz_1e21_V_per_m2": 3.82, "asymmetry": 0.86, "isotope": "137Ba", "quadrupole_coupling_size_MHz": 21.8, "highest_NQR_line_MHz": 12.2}, "Sr1": {"Vzz_1e21_V_per_m2": 0.51, "asymmetry": 0.59, "isotope": "87Sr", "quadrupole_coupling_size_MHz": 3.73, "highest_NQR_line_MHz": 0.604}, "Sr2": {"Vzz_1e21_V_per_m2": 2.08, "asymmetry": 0.78, "isotope": "87Sr", "quadrupole_coupling_size_MHz": 15.3, "highest_NQR_line_MHz": 2.42}, "Au1": {"Vzz_1e21_V_per_m2": -11.7, "asymmetry": 0.94, "Vzz_axis": "towards a neighbouring Au", "isotope": "197Au", "quadrupole_coupling_size_MHz": 154, "highest_NQR_line_MHz": 87.9}, "Au2": {"Vzz_1e21_V_per_m2": -10.9, "asymmetry": 0.92, "Vzz_axis": "towards a neighbouring Au", "isotope": "197Au", "quadrupole_coupling_size_MHz": 144, "highest_NQR_line_MHz": 81.3}}}, "structure": {"cell": {"a": 8.542, "b": 8.539, "c": 8.536, "beta": 108.18}, "sites": [["Ba", "4e", 0.3007, 0.1772, 0.4189], ["Sr", "2a", 0, 0, 0], ["Sr", "4e", 0.2564, 0.6694, 0.2493], ["Au", "4e", 0.0019, 0.1239, 0.6228], ["Au", "4e", 0.4106, 0.5326, 0.6237]], "relaxed_in": "r²SCAN", "starting_structure": "a calculated one from the Alexandria database"}, "ground_state": {"method": "r²SCAN", "program": "dft", "energy_above_hull_meV_per_atom": 0, "magnetic_order": "none"}, "notes_on_the_results": {"notes": ["By Löwdin's projections in the DFT code, Au1's d orbitals hold 9.70 electrons, and dxy + dx²−y² − (dxz + dyz)/2 − dz² is 0.00, with z along the axis of Vzz; Au2's d orbitals hold 9.71 electrons, and dxy + dx²−y² − (dxz + dyz)/2 − dz² is 0.00, with z along the axis of Vzz. These counts move charge from anions to cations, so they compare only between sites with like neighbours, and to about 0.03 electron. A positive imbalance makes Vzz more positive, but uneven p orbitals, which aren't counted, often outweigh it.", "The gradient at Au1 and Au2 is less sure than the known error says. Those of linear gold(I) were 11 to 38% too small, and those of square-planar gold(III) up to 1.9 mm/s off, most of all where the measured one is near zero.", "At Ba, Sr1 and Sr2, a coarser mesh of k-points may change the gradient by up to a quarter, or by 0.04 × 10²¹ V/m² where it is small.", "Where the asymmetry is near 1, Vzz's sign and axis say little."]}, "run_times": {"this_property": ["r²SCAN single point with electric field gradients (18 atoms, 320 k-points): 85 s on 16 vCPUs (Intel Xeon).", "r²SCAN single point with electric field gradients on a coarser k-mesh as a check (18 atoms, 144 k-points): 5.0 min on 4 vCPUs (Intel Xeon).", "r²SCAN single point (18 atoms, 144 k-points): 47 s on 16 vCPUs (AMD EPYC).", "Together these used 55 vCPU-minutes."]}}